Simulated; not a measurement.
{"formula": "Rb2HgAuCl6", "space_group": "C2/m", "property": "band gap", "method": {"name": "HSE06, without phonons or spin–orbit coupling", "program": "dft", "known_error": "We have no test on such magnets, and in our tests on 44 magnetic insulators of 3d metals HSE06 missed the measured gap by 0.7 eV on average."}, "notes": ["Whether the gap is direct is judged in the zone of the magnetic cell, which is twice as large as the crystal's primitive cell and folds its bands.", "HSE06 with spin–orbit coupling isn't set up here for magnets.", "Spin–orbit coupling, which is left out, may change this gap.", "The remaining notes are on the crystal's structure and ground state.", "r²SCAN+rVV10 can choose the wrong magnetic order, or give one to a crystal that really has none."], "values": {"band_gap_eV": 1.21, "gap_type": "indirect", "least_direct_gap_eV": 1.49, "band_gap_with_spin_orbit_eV": null, "sizes_of_the_largest_moments_within_atomic_spheres_μB": {"Au": 0.44, "Cl": 0.1}}, "structure": {"cell": {"a": 11.975, "b": 7.101, "c": 7.842, "beta": 119.61}, "sites": [["Rb", "4i", 0.2251, 0, 0.7155], ["Hg", "2a", 0, 0, 0], ["Au", "2d", 0, 0.5, 0.5], ["Cl", "4i", 0.2249, 0, 0.1359], ["Cl", "8j", 0.0425, 0.2593, 0.3185]], "relaxed_in": "r²SCAN+rVV10", "starting_structure": "a calculated one from the Alexandria database"}, "ground_state": {"method": "r²SCAN+rVV10", "program": "dft", "energy_above_hull_meV_per_atom": 38, "band_gap_eV": 0.38, "band_gap_with_spin_orbit_eV": 0.37, "magnetic_order": "antiferromagnetic"}, "notes_on_the_results": {"notes": ["The remaining notes are on the crystal's structure and ground state.", "The crystal's relaxation began in space group I4/mmm with 10 atoms in the primitive cell, and didn't keep that symmetry."]}, "run_times": {"this_property": ["HSE06 single point with band energies (20 atoms, 15 k-points, bands at 7 k-points, spin-polarised): 56 s on 16 vCPUs (Intel Xeon)."]}}